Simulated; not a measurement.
{"formula": "Li3UTe4", "space_group": "P2/c", "property": "altermagnetism and spin splitting", "method": {"name": "r²SCAN+rVV10", "program": "dft", "known_error": "Its classing of a given order agreed with a second analysis for all 137 antiferromagnets in our tests, so it is as sure as the calculated order and structure."}, "notes": ["These values belong to the calculated collinear order, which may well not be the real one, and another order would have others.", "The values leave out spin–orbit coupling.", "The remaining notes are on the crystal's structure and ground state.", "A partly filled 5f shell has several states in r²SCAN, and a calculation can end in one that is up to 0.1 eV per atom above the lowest, with another gap and another ranking of the magnetic orders.", "The moments on uranium are the spins alone, without the orbital moment, which opposes the spin and is usually as large or larger. The real moments on uranium, and their order, may be quite different, or they may vanish.", "With moments on an open 5f shell, the gap in r²SCAN+rVV10 was typically one to two thirds of HSE06's in our tests, both without spin–orbit coupling, which may narrow them.", "r²SCAN+rVV10 can choose the wrong magnetic order, or give one to a crystal that really has none."], "caution": "The crystal's structure or ground state is in some doubt; see the notes after the results.", "values": {"is_altermagnet": false, "largest_spin_moment_within_a_sphere_μB": 1.73}, "structure": {"cell": {"a": 7.314, "b": 8.528, "c": 7.408, "beta": 110.04}, "sites": [["Li", "2e", 0, 0.1175, 0.25], ["Li", "2e", 0, 0.6364, 0.25], ["Li", "2f", 0.5, 0.8843, 0.25], ["U", "2f", 0.5, 0.3579, 0.25], ["Te", "4g", 0.243, 0.124, 0.0045], ["Te", "4g", 0.2548, 0.3822, 0.501]], "relaxed_in": "r²SCAN+rVV10", "starting_structure": "a calculated one from the Alexandria database"}, "ground_state": {"method": "r²SCAN+rVV10", "program": "dft", "energy_above_hull_meV_per_atom": 70, "magnetic_order": "antiferromagnetic", "kind_of_order_is_decided_in_this_method": false}, "notes_on_the_results": {"notes": ["In the calculated order, spins are opposed in all of the U–U pairs at 4.43 Å. The real crystal's pattern can be another.", "It isn't an altermagnet, since a translation takes one spin's atoms to the other's, which makes the two spins' bands the same at every k-point. None of the orders that were searched is one.", "The remaining notes are on the crystal's structure and ground state.", "The ground state's band edges weren't searched for again with spin–orbit coupling, so its gap with that may be too wide.", "Its orders lie further apart than couplings of spins could put them, mostly by their fillings of the 5f orbitals, so the order is in doubt."]}}